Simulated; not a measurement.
{"formula": "Y4GeAs3", "space_group": "Pm-3m", "property": "plasma frequency and Fermi velocity", "method": {"name": "r²SCAN", "program": "The DFT code and BoltzTraP2 26.3.1", "known_error": "In our tests on 28 metals, its plasma frequencies missed the measured ones by 13% in the median and were mostly too high, most of all in the magnets Fe and FeSn, at 1.7 and 2.6 times the measured."}, "notes": ["BoltzTraP2 interpolated the bands from 56 irreducible k-points. The sums over the Fermi surface are at 300 K, without spin–orbit coupling. The plasma frequency is Drude's, unscreened. All electrons are taken to have one mean free path λ, which isn't calculated. Correlations that make electrons heavier are left out."], "structure": {"cell": {"a": 5.835}, "sites": [["Y", "1a", 0, 0, 0], ["Y", "3c", 0, 0.5, 0.5], ["Ge", "1b", 0.5, 0.5, 0.5], ["As", "3d", 0.5, 0, 0]], "relaxed_in": "r²SCAN", "starting_structure": "a calculated one from the Alexandria database"}, "values": {"plasma_frequency_eV": 3.35, "rms_fermi_velocity_1e5_m_per_s": 6.34, "resistivity_times_mean_free_path_1e-16_ohm_m2": 28.2}, "ground_state": {"method": "r²SCAN", "program": "dft", "energy_above_hull_meV_per_atom": 60, "magnetic_order": "none"}, "notes_on_the_results": {"notes": ["On their own k-mesh, these sums have 0.27 states per eV and atom at the Fermi level."]}, "run_times": {"this_property": ["r²SCAN single point with band energies, 2 runs (8 atoms, 256 k-points): 10 s (bands at 28 k-points) and 11 s (bands at 56 k-points) on 4 vCPUs (AMD EPYC).", "r²SCAN single point with band energies (8 atoms, 256 k-points, bands at 320 k-points): 14 s on 16 vCPUs (AMD EPYC).", "BoltzTraP2, band interpolation and Boltzmann transport, 2 runs (8 atoms, 6 bands): 3 s (28 irreducible k-points) and 4 s (56 irreducible k-points) on 4 vCPUs (AMD EPYC).", "Together these used 5.6 vCPU-minutes."]}}